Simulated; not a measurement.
{"formula": "Ba3Zn2Sn3", "space_group": "Cmcm", "property": "electric field gradients and quadrupole couplings", "method": {"name": "r²SCAN", "program": "dft", "known_error": "In our tests on 74 crystals, 83 quadrupole couplings of various elements lay typically 10% from the measured ones, and within 25% four times in five, though small ones can be far off."}, "notes": ["The gradients are for atoms at rest. Vzz is the tensor's principal value of largest size. A coupling is the size of eQVzz/h, for the isotope's tabulated quadrupole moment Q (Stone, IAEA, INDC(NDS)-0833, 2021). A site's number counts its element's sites in the structure's order.", "Spin–orbit coupling is left out, which can move the gradients at and beside Sn. In our tests it moved some heavy elements' by next to nothing, and Bi's in Bi₂Se₃ by over half.", "At Ba1, Ba2, Sn1 and Sn2, a coarser mesh of k-points may change the gradient by up to a quarter, or by 0.04 × 10²¹ V/m² where it is small."], "structure": {"cell": {"a": 5.161, "b": 11.826, "c": 16.581}, "sites": [["Ba", "4c", 0, 0.1158, 0.25], ["Ba", "8f", 0, 0.4019, 0.1084], ["Zn", "8f", 0, 0.2918, 0.5944], ["Sn", "4c", 0, 0.8099, 0.25], ["Sn", "8f", 0, 0.1185, 0.033]], "relaxed_in": "r²SCAN", "starting_structure": "a guess, made by putting other elements into a known structure and scaling its cell"}, "values": {"sites": {"Ba1": {"Vzz_1e21_V_per_m2": 2.82, "asymmetry": 0.38, "isotope": "137Ba", "quadrupole_coupling_size_MHz": 16.1, "highest_NQR_line_MHz": 8.23}, "Ba2": {"Vzz_1e21_V_per_m2": 8.73, "asymmetry": 0.28, "isotope": "137Ba", "quadrupole_coupling_size_MHz": 49.8, "highest_NQR_line_MHz": 25.2}, "Zn": {"Vzz_1e21_V_per_m2": -1.8, "asymmetry": 0.35, "Vzz_axis": "at 17° to its shortest bond (to Sn)", "isotope": "67Zn", "quadrupole_coupling_size_MHz": 5.32, "highest_NQR_line_MHz": 1.56}, "Sn1": {"Vzz_1e21_V_per_m2": -15.7, "asymmetry": 0.59}, "Sn2": {"Vzz_1e21_V_per_m2": 12.7, "asymmetry": 0.69}}}, "ground_state": {"method": "r²SCAN", "program": "dft", "energy_above_hull_meV_per_atom": 59, "magnetic_order": "none"}, "run_times": {"this_property": ["r²SCAN single point with electric field gradients, 2 runs (16 atoms): 29 s (225 k-points) and 41 s (480 k-points) on 16 vCPUs (Intel Xeon)."]}}